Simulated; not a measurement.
{"formula": "MnPtTeO6", "space_group": "P-31c", "property": "altermagnetism and spin splitting", "method": {"name": "r²SCAN+U (U = 1.7 eV on Mn)", "program": "dft", "known_error": "Its classing of a given order agreed with a second analysis for all 137 antiferromagnets in our tests, and r²SCAN overstated the largest splitting by 40% in the one metal that we set against photoemission (Yang et al., arXiv:2405.12575)."}, "notes": ["These values belong to the calculated collinear order, which may well not be the real one, and another order would have others.", "In the calculated order, spins are opposed in all of the Mn–Mn pairs at 4.61 Å and in none at 5.17 Å. The real crystal's pattern can be another.", "A mean splitting is over a k-mesh with points where symmetry allows no splitting, which in our tests made it typically 5% too low, and can hide most of a small one.", "The remaining notes are on the crystal's structure and ground state.", "In our tests on oxides of divalent Mn or Ni, the gap in r²SCAN with a U was mostly too narrow, by up to 1.8 eV.", "r²SCAN+U can choose the wrong magnetic order, or give one to a crystal that really has none."], "structure": {"cell": {"a": 5.168, "c": 9.218}, "sites": [["Mn", "2b", 0, 0, 0], ["Pt", "2c", "1/3", "2/3", 0.25], ["Te", "2d", "2/3", "1/3", 0.25], ["O", "12i", 0.0093, 0.3585, 0.6353]], "relaxed_in": "r²SCAN+U (U = 1.7 eV on Mn)", "starting_structure": "a calculated one from the Alexandria database"}, "values": {"is_altermagnet": true, "largest_spin_moment_within_a_sphere_μB": 4.3, "wave_type": "g", "mean_splitting_in_the_top_1_eV_of_filled_states_eV": 0.022, "mean_splitting_in_the_bottom_1_eV_of_empty_states_eV": 0.016, "largest_splitting_in_those_filled_states_eV": 0.143, "is_clearly_below_other_sorts_of_order": null, "best_other_order_less_best_altermagnet_meV_per_magnetic_atom": 0.8}, "ground_state": {"method": "r²SCAN+U", "program": "dft", "energy_above_hull_meV_per_atom": 0, "magnetic_order": "antiferromagnetic"}, "notes_on_the_results": {"notes": ["It is an altermagnet, of g-wave type. No translation or inversion takes one spin's atoms to the other's, but a twofold rotation does. So the two spins' bands are split, with a sign that changes across four surfaces through Γ. Of the orders that were searched, the best that isn't an altermagnet lies 0.8 meV per Mn higher. That compares the best order of each sort on the structure and k-points of the search's rougher runs, and so leaves out what each gains by relaxing. An order that alternates from cell to cell is no altermagnet. For each of the 3 distinct ways to double the cell, the one that is most like this order was also run, with no atom moved from this order's own relaxed structure. The lowest of those, which alternates across the (101) planes, lies 1 meV per Mn higher. The energy that is given for the best other order counts the lowest of the doubled cells too.", "The splittings leave out spin–orbit coupling, and are between each band and the same band of the other spin at its k-point. The largest splitting found in the top 1 eV of the filled states is 0.14 eV, between −1.10 and −0.95 eV from the valence top, at a point near k = (0.37, −0.12, 0.4). Bands are paired in order of energy, which understates a splitting where they cross. Here k is in the reciprocal axes of the conventional cell."]}, "run_times": {"this_property": ["r²SCAN+U single point, 4 runs (spin-polarised): from 12 s (18 atoms, 144 k-points) to 53 s (36 atoms, 72 k-points) on 16 vCPUs (AMD EPYC), summing to 2.1 min."]}}